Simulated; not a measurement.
{"formula": "TmTe", "space_group": "Fm-3m", "property": "stiffness", "units": {"bulk modulus": "GPa", "isotropic shear modulus": "GPa", "isotropic Young's modulus": "GPa", "elastic constant C₁₁": "GPa", "elastic constant C₁₂": "GPa", "elastic constant C₁₃": "GPa", "elastic constant C₃₃": "GPa", "elastic constant C₄₄": "GPa", "elastic constant C₆₆": "GPa"}, "notes": ["The starting structure is a measured one from the Crystallography Open Database, with 2 atoms in the primitive cell.", "Our PAW files hold the 4f electrons of Tm in the core, as those of a trivalent ion, so its 4f moments and levels are left out unless a method treats that shell by name. The crystal may really hold Tm²⁺, and values for the trivalent ion would then be far off through no fault of the functionals.", "A method without structure_from relaxed the crystal itself. Its time sums all of its runs on this crystal, with any search of magnetic orders. A method with structure_from starts from that ground state, whose runs its time leaves out, and so does one with relaxed_again_from, which then relaxes the crystal by its own method. Runs on elements and free atoms, which many crystals share, are mostly left out too. Machines differ, so like runs' times can differ severalfold. K-points are counted before symmetry."], "caution": "Some of these results are doubtful; see the notes after them.", "calculated": {"the local density approximation": [], "GGAs": [], "GGAs with dispersion forces": [], "meta-GGAs": [], "hybrid functionals": []}, "notes_on_the_results": {"notes_on_several_methods": [{"methods": ["B3LYP", "HSE06", "HSE06+D3", "HSEsol", "r²SCANh"], "note": "r²SCAN has next to no gap there, so that correction is rough."}]}}